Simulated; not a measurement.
{"material": "amorphous Si₇₈La₁₆B₆ oxynitride with 44% N", "nominal_atomic_percent": {"B": 2.35, "La": 6.28, "N": 26.74, "O": 34.03, "Si": 30.6}, "how_its_cells_were_made": "The learned potential PET-MAD-S 1.6 cooled 6 melts of about 99 atoms (starting temperature 4000 to 4300 K) at 110 to 120 K/ps, with its pressure corrected to DFT's, to 45% of their starting temperature, and then to 300 K in a few ps. VASP, in r²SCAN+rVV10 without spin, then relaxed each glass's atoms and volume at 0 K. Springs kept the hot anions from pairing. So fast a quench leaves more disorder than a real glass has, and the composition may really crystallise or unmix.", "caution": "Some of these results are doubtful; see the notes after them.", "cells": 6, "density": {"method": "The volume that VASP's r²SCAN+rVV10 gave after the learned potential's quench.", "known_error": "It was 4% from the measured density (root mean square) in 45 oxide glasses and dense films.", "g_per_cm3": 3.41}, "thermal_conductivity": {"method": "Calculated by the harmonic theory of Allen and Feldman, in r²SCAN+rVV10 without spin, by our plane-wave PAW DFT code. That relaxed each cell's atoms again at its volume, to 0.003 eV/Å, and found its force constants by perturbation theory, at 500 eV and Γ. They were interpolated to 4×4×4 wavevectors, with the long-ranged forces of the Born charges. Those forces are left out in cell 3, where the filled and empty levels at that k-point, which may be a defect's, lie within 0.5 eV, and the levels there are smeared by 0.05 eV. A mode's diffusivity sums its couplings to the others by the heat flux, and we gave that sum's delta function a Gaussian's standard deviation of 1.5 to 1.6 meV, which is four spacings of the lower half of the modes. The modes have Bose–Einstein statistics, and the structure is frozen at every temperature. Anharmonicity, the long free paths of sound waves, any electrons' heat and a film's interfaces are left out.", "known_error": "It usually reads low, and it failed its check on films. For about 55 bulk oxide glasses at room temperature, it gave a median 0.8 of the measured value, and 0.65 to 1.1 for eight in ten. About a quarter of those were measured as diffusivities, which we multiplied by our own heat capacities. For 19 oxide and nitride films the median was 0.8 too, but that range was 0.5 to 1.6, and it predicted the changes between one laboratory's films no better than assuming none. In–Zn and In–Ga–Zn oxides read 0.45 to 0.75, and no oxide of Hf or Zr could be checked. Other temperatures are nearly unchecked, and the cold values can be much lower still, as Si₃N₄'s was at 100 K.", "numerical_tests": "In tests on three to fourteen oxide cells each, other k-points, a higher cutoff or HSE06 moved the value at 300 K by under 2%. Twice the atoms moved Al₂O₃'s by 2%, and SiO₂'s by −1 ± 8%. VASP's force constants, with our own sum, agreed within 3% in two cells.", "cautions": ["Some of these results are doubtful; see the notes after them."], "at_300_k_w_per_m_k": 0.847, "its_standard_error_over_the_cells": 0.04, "by_cell_at_300_k_w_per_m_k": {"1": 0.811, "2": 0.755, "3": 0.757, "4": 0.872, "5": 0.927, "6": 0.959}, "thermal_diffusivity_at_300_k_mm2_per_s": 0.441, "by_temperature_w_per_m_k": {"100 K": 0.363, "150 K": 0.54, "200 K": 0.673, "250 K": 0.772, "300 K": 0.847, "400 K": 0.948, "500 K": 1.01, "600 K": 1.05}, "notes_on_the_results": {"cautions": ["In cells 3 and 4, some interpolated modes away from Γ are imaginary, and are left out."]}}, "minimum_thermal_conductivity": {"method": "Cahill and Pohl's formula, for comparison, with the speeds of sound from Voigt's averages of VASP's r²SCAN+rVV10 elastic constants. For those a learned potential proposed how the ions follow a strain.", "known_error": "For about 75 oxides and nitrides, the value at 300 K was a median 1.0 times the measured one, and 0.7 to 1.6 for eight in ten. Such cells' Young's moduli average about a fifth under the measured ones, so the speeds are probably a tenth low.", "longitudinal_and_transverse_speeds_km_per_s": [6.52, 3.7], "at_300_k_w_per_m_k": 1.2, "at_high_temperature_w_per_m_k": 1.4}, "thermodynamics": {"method": "Our harmonic sums over the same r²SCAN+rVV10 modes of our DFT code, at constant volume.", "known_error": "They weren't checked against measurements. They leave out anharmonicity, expansion, the glass transition and the configurational entropy.", "heat_capacity_j_per_g_k": {"100 K": 0.192, "150 K": 0.307, "200 K": 0.406, "250 K": 0.491, "300 K": 0.562, "400 K": 0.669, "500 K": 0.74, "600 K": 0.788}, "vibrational_entropy_at_300_k_j_per_k_and_mole_of_atoms": 13.9, "zero_point_energy_mev_per_atom": 101.0}, "vibrations": {"method": "Our sums over the same harmonic r²SCAN+rVV10 modes and Allen–Feldman diffusivities of our DFT code, with the cells pooled. A participation ratio is 1 where all atoms share a mode's energy equally.", "known_error": "They weren't checked against measurements. In four cells of various glasses, VASP's wavenumbers agreed within about 5 cm⁻¹ (root mean square). So small a cell describes the lowest band poorly, and overstates a localised mode's participation ratio.", "columns": ["per cent of the modes", "their mean diffusivity in mm²/s", "per cent of the conductivity at 300 K", "their mean participation ratio at Γ", "per cent of the infrared intensity at Γ, by the Born charges of cells 1, 2, 4, 5 and 6"], "by_wavenumber_per_cm": {"0 to 100": [5.6, 0.673, 13.9, 0.11, 0.6], "100 to 200": [11.5, 0.53, 22.0, 0.35, 1.9], "200 to 300": [11.8, 0.515, 20.4, 0.44, 2.0], "300 to 400": [12.4, 0.489, 18.2, 0.45, 4.0], "400 to 500": [11.4, 0.399, 12.0, 0.44, 7.9], "500 to 600": [7.5, 0.3, 5.0, 0.38, 5.2], "600 to 700": [6.4, 0.253, 2.9, 0.29, 5.6], "700 to 800": [7.3, 0.201, 2.1, 0.28, 8.9], "800 to 900": [7.0, 0.17, 1.3, 0.21, 17.2], "900 to 1000": [7.0, 0.176, 1.0, 0.17, 20.0], "1000 to 1100": [6.3, 0.208, 0.8, 0.16, 13.2], "1100 to 1200": [3.5, 0.169, 0.3, 0.09, 7.0], "1200 to 1300": [1.4, 0.088, 0.0, 0.05, 3.2], "1300 to 1400": [0.5, 0.058, 0.0, 0.03, 2.3], "1400 to 1500": [0.3, 0.025, 0.0, 0.03, 0.9], "1700 to 1800": [0.1, 0.0, 0.0, 0.02, 0.0]}}, "dielectric_response": {"method": "Perturbation theory in r²SCAN+rVV10 by our DFT code, on a shifted 2×2×2 mesh, with the ions' part from the harmonic modes at Γ. One soft mode can dominate that part in a cell, so these are medians over cells 1, 2, 4, 5 and 6.", "known_error": "These weren't themselves checked against measurements. In 356 oxide cells both constants were a median 2% above those of a method in VASP, whose static constant erred by about 25% against measured oxides. That one was 1.6 to 1.8 times too high for five of nine films with much La or Zr, and only 0.4 to 0.6 of the four highest measured constants, those of Nb₂O₅, SrTa₂O₆, LaLuO₃ and a bismuth borate.", "electronic_dielectric_constant": 3.37, "static_dielectric_constant": 9.23, "mean_born_charges_e": {"B": 2.08, "La": 3.91, "N": -2.3, "O": -1.96, "Si": 3.24}}, "notes_on_the_results": {"caution": ["In these cells, as last relaxed in r²SCAN+rVV10 by our DFT code, boron has only two neighbours within 2 Å at 1 of 14 sites. The learned potential's fast quench often leaves such atoms, which a real glass needn't have. In r²SCAN+rVV10, cells with them typically have a harmonic mode at 1,800 to 2,100 cm⁻¹, which cells without them lack."]}, "run_times": ["r²SCAN+rVV10 relaxation, perturbation theory with a field and Allen–Feldman sums in our DFT code, 5 runs (97 to 102 atoms): 377 to 420 s each on 16 vCPUs (AMD EPYC).", "r²SCAN+rVV10 relaxation, perturbation theory and Allen–Feldman sums in our DFT code (102 atoms): 415 s on 16 vCPUs (AMD EPYC)."]}